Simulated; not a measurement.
{"step": "Al(CH3)3I* + MoO2I* → Al(CH3)2I* + MoO2(CH3)I*", "face": "Mo(111)", "about": "Part of a network of reactions for the thermal atomic layer deposition of Mo on itself. The slab was cut from the crystal at rev-vdW-DF2's lattice (a = 3.149 Å), and is 9.7 Å thick, with its lowest 50% of atoms held. In rev-vdW-DF2 its surface energy is 8% above that of the lowest face that was tried, (110). In rev-vdW-DF2's tests of this slab with Cl, CO and an adatom, a finer k-mesh than the energies' moved an energy of adsorption by up to 0.03 eV (1.5%), a wider cell (where the site was the same) by 0.010 eV (0.6%), and more held layers by 0.06 eV (3.7%), where the percentages are of those energies' mean size.", "method": "Plane-wave PAW DFT in our DFT code. rev-vdW-DF2 made the structures and vibrations, from starts that learned potentials proposed, and r²SCAN+rVV10, optB88-vdW and RPBE are single points on those structures. optB88-vdW is close kin to rev-vdW-DF2, so their agreement shows little, and RPBE has no dispersion, so it binds large fragments too weakly. A star marks what is adsorbed. Each fragment is alone in its cell on a clean face, where a film that grows is crowded and rough. Energies are electronic, with no zero-point energy unless they say so. The slab is Mo84, with its lowest 42 atoms held, in a cell of 1.20 nm² by 30 Å, with a dipole correction. Its k-mesh is 2×2 shifted for structures and 3×3 shifted for energies, which are extrapolated from a Gaussian smearing of 0.2 eV. Each energy had a search for lower electronic states. rev-vdW-DF2's also tested for a magnet, and the other methods have spin only where it found one. Wavenumbers are with the slab held still, so by the reduced mass the stretch of a bond to one of its atoms is too low, by up to about half where that atom is much the lighter. Reactants and products are each at their lowest found, and apart, from runs that aren't among those timed here. Atoms count as bonded within 1.22 times the sum of their covalent radii plus 0.1 Å, and hollows of different stacking aren't told apart.", "search": "The learned potential PET-MAD began 36 scans and 80 guesses with the bonds half made, and refined the lowest. Another learned potential climbed from 32 copies of the lowest tops. DFT tried 2 of the lowest paths, and a lower one may exist. Moves between sites and conformers are taken to be faster than the step. One calculator jumped between all these structures, which is the likely cause of any warning on its trajectory's energy.", "known_errors": ["Against 15 barriers of small molecules on Ru, Rh, Ir and NiAl, derived from measurements (three are those of functionals that match molecular beams, one of them RPBE), the mean absolute error was 0.41 eV (46% of the mean size) in rev-vdW-DF2, 0.50 (55%) in r²SCAN+rVV10, 0.35 (39%) in optB88-vdW and 0.16 (18%) in RPBE. On average rev-vdW-DF2 put the 7 from the gas 0.56 eV (77%) too low, the 5 splittings on the surface 0.29 eV (31%) too low and the 3 recombinations 0.28 eV (22%) too high. In rev-vdW-DF2, 29 differences between them of over 0.2 eV (0.87 on average) were 58% off, and 86% had the right sign. So rev-vdW-DF2 missed our pass mark (0.2 eV and 25%, with differences under 50% off and 85% right in sign). RPBE met it. Trends between faces are barely tested. No measured case had a halogen, a precursor or a large ligand, or was on Mo or a silicide.", "In all 26 whole reactions that were checked against tabulated enthalpies (of metal halides, carbonyls and RuO₄), all four methods put the way from the gaseous precursor to the film too far uphill, by a mean 1.6 to 1.9 eV a molecule (47% to 57% of the mean size). Their spread doesn't show this error, and how it's shared among the steps is unknown.", "A random 162 steps were searched again on PET-MAD alone, about three times as hard and from another seed. In rev-vdW-DF2 its top was over 0.1 eV lower (about 14% of a typical barrier) in 24, and that much higher in 11. Only 10 of the lower ones were converged saddles that lead to the products, and those were at most 0.5 eV lower.", "As a test of the program alone, VASP made r²SCAN+rVV10 single points on the same structures for 1099 steps of smaller fragments without spin. Its barriers differed from our DFT code's by a mean 0.004 eV (0.6% of their mean size), and by at most 0.03."], "outcome": "On the lowest proposed path DFT couldn't converge this step's saddle, so the barrier is only an estimate, which may be too high or too low. The top is no stationary point: DFT relaxed it with its reacting coordinates held where PET-MAD's path was highest, and with springs on any other bond within the adsorbate that was about to part. Its distances from the slab were held too, as a first relaxation slid away from that point or was otherwise unsound. ", "reaction_energy_eV": {"rev-vdW-DF2": -1.35, "r²SCAN+rVV10": -1.49, "optB88-vdW": -1.08, "RPBE": -1.06, "range": "0.43 eV, 35% of their mean size (0.41 eV without RPBE)", "signs": "agree"}, "in_rev-vdW-DF2": {"apart": {"Al(CH3)3I*": "C to 1 Mo (×2); H to 1 Mo; I to 3 Mo", "MoO2I*": "Mo to 7 Mo; I to 1 Mo; O to 2 Mo (×2)", "Al(CH3)2I*": "Al to 7 Mo; C to 1 Mo (×2); I to 1 Mo", "MoO2(CH3)I*": "Mo to 7 Mo; C to 2 Mo; I to 3 Mo; O to 2 Mo; O to 1 Mo"}, "at_the_top": {"bonds_to_the_slab_Å": {"C10–Mo(s)": [2.55], "I14–Mo(s)": [2.89, 2.94, 2.99], "Mo15–Mo(s)": [2.52, 2.68, 2.9, 2.91, 2.96, 3.01, 3.23], "I16–Mo(s)": [2.76], "O17–Mo(s)": [2.05, 2.08], "O18–Mo(s)": [2.05, 2.1]}, "own_bonds_Å": {"Al1–C2": 1.98, "Al1–C6": 1.98, "Al1–C10": 2.1, "Al1–I14": 3.13, "Mo15–I16": 2.88, "Mo15–O17": 1.98, "Mo15–O18": 2.0}, "bader_charge_e": -2.21, "bader_charges_e": {"Al1": 2.23, "C2": -0.7, "C6": -0.69, "C10": -0.71, "I14": -0.46, "Mo15": 0.87, "I16": -0.41, "O17": -1.12, "O18": -1.07}, "work_function_eV": {"clean": 4.27, "with_it": 4.52}, "d_band_centre_of_the_bonded_atoms_when_clean_eV": -0.16, "largest_move_of_a_slab_atom_Å": 0.18, "wavenumbers_cm-1": "52i 29 31 45 62 64 72 87 102 109 123 131 143 154 161 174 178 181 193 262 302 363 370 383 407 430 466 512 523 552 576 587 620 664 694 711 1095 1173 1177 1364 1391 1398 1402 1405 1444 2580 2805 2902 2910 2944 2965 2976 2993 3007"}}, "doubts": ["Some of these results are doubtful; see the notes after them."], "notes_on_the_results": {"doubts": ["MoO2I* has a pose 0.33 eV lower in rev-vdW-DF2 that counts as broken, though its Mo–I distance is only 3.57 Å, so its energy depends on where a bond is taken to end."]}, "run_times": ["a search for a fragment's poses with the learned potential PET-MAD (98 atoms): 850 s on 16 vCPUs (AMD EPYC).", "a search for a step's saddles with the learned potential PET-MAD (102 atoms): 4,781 s on 16 vCPUs (Intel Xeon).", "rev-vdW-DF2 search for a saddle and its ends in our DFT code, with the learned potential PET-MAD choosing the steps (102 atoms): 2,191 s on 16 vCPUs (Intel Xeon).", "rev-vdW-DF2 relaxation of a slab in our DFT code (84 atoms): 71 s on 16 vCPUs (Intel Xeon).", "rev-vdW-DF2 single point on a slab in our DFT code, with a search for lower electronic states, 3 runs (84 to 102 atoms): 34 to 1,121 s each on 16 vCPUs (AMD EPYC, Intel Xeon).", "r²SCAN+rVV10 single point on a slab in our DFT code, with a search for lower electronic states, 2 runs (84 to 102 atoms): 339 to 1,367 s each on 16 vCPUs (AMD EPYC, Intel Xeon).", "optB88-vdW single point on a slab in our DFT code, with a search for lower electronic states, 2 runs (84 to 102 atoms): 119 to 317 s each on 16 vCPUs (AMD EPYC, Intel Xeon).", "RPBE single point on a slab in our DFT code, with a search for lower electronic states, 2 runs (84 to 102 atoms): 67 to 227 s each on 16 vCPUs (AMD EPYC, Intel Xeon).", "searches for saddles and their ends with a learned potential, and not DFT (102 atoms): 82 s on one shared H100.", "rev-vdW-DF2 relaxation of a held top in our DFT code, with the learned potential PET-MAD choosing the steps (102 atoms): 256 s on 16 vCPUs (AMD EPYC).", "rev-vdW-DF2 force constants of an adsorbate by finite differences in our DFT code, 3 runs (102 atoms): 860 to 2,204 s each on 16 vCPUs (AMD EPYC, Intel Xeon)."]}